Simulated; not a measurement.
{"formula": "K3Gd(C2O4)3·3H2O", "space_group": "P-1", "property": "band gap and magnetic moments under pressure", "method": {"name": "r²SCAN+rVV10, from cells of slightly less and more volume with the shape and atoms relaxed, at 0 K", "program": "dft", "known_error": "In our tests of r²SCAN on nine mostly stiff crystals without moments, the gap's dE/d ln V was on average 1.0 eV from the measured one and its dE/dP 7 meV per GPa, though a soft crystal's error per GPa can be many times that, and those tests say nothing of a magnet's slopes."}, "notes": ["The remaining notes are on the crystal's structure and ground state.", "The gap in r²SCAN+rVV10 is typically 20 to 30% too narrow, by our tests.", "r²SCAN+rVV10 can choose the wrong magnetic order, or give one to a crystal that really has none."], "caution": "Some of these results are doubtful; see the notes after them.", "values": {"gap_slope_with_pressure_meV_per_GPa": -27.6, "gap_slope_with_log_volume_eV": 0.84, "least_direct_gap_slope_with_log_volume_eV": 0.85, "log_moment_slope_with_log_volume": 0.0, "hydrostatic_bulk_modulus_GPa": 30.6}, "structure": {"cell": {"a": 8.377, "b": 9.208, "c": 9.579, "alpha": 98.32, "beta": 90.16, "gamma": 96.03}, "sites": [["K", "2i", 0.0449, 0.3136, 0.3892], ["K", "2i", 0.2932, 0.139, 0.1115], ["K", "2i", 0.3443, 0.7888, 0.3012], ["Gd", "2i", 0.2317, 0.3561, 0.7771], ["H", "2i", 0.1377, 0.857, 0.9731], ["H", "2i", 0.2707, 0.1044, 0.5332], ["H", "2i", 0.2705, 0.7604, 0.9955], ["H", "2i", 0.3751, 0.2415, 0.4987], ["H", "2i", 0.377, 1.0121, 0.7943], ["H", "2i", 0.4265, 0.8846, 0.6869], ["C", "2i", 0.0342, 0.4588, 0.0566], ["C", "2i", 0.0343, 0.9227, 0.322], ["C", "2i", 0.0703, 0.0238, 0.7906], ["C", "2i", 0.3248, 0.6143, 0.6002], ["C", "2i", 0.4706, 0.5772, 0.0002], ["C", "2i", 0.4928, 0.5789, 0.6493], ["O", "2i", -0.0018, 0.7906, 0.3433], ["O", "2i", 0.0126, 0.5087, 0.8194], ["O", "2i", 0.0263, 0.9039, 0.8311], ["O", "2i", 0.1304, 0.3668, 0.0162], ["O", "2i", 0.146, 0.0111, 0.3791], ["O", "2i", 0.1954, 0.1088, 0.8326], ["O", "2i", 0.2128, 0.5094, 0.5967], ["O", "2i", 0.2127, 0.838, 0.0456], ["O", "2i", 0.3091, 0.7389, 0.5703], ["O", "2i", 0.3375, 0.1912, 0.5791], ["O", "2i", 0.3497, 0.5846, 0.9254], ["O", "2i", 0.3891, 0.327, 0.3536], ["O", "2i", 0.4521, 0.3151, 0.9246], ["O", "2i", 0.47, 0.9636, 0.7607], ["O", "2i", 0.4942, 0.4548, 0.6894]], "relaxed_in": "r²SCAN+rVV10", "starting_structure": "a calculated one from the Materials Project"}, "ground_state": {"method": "r²SCAN+rVV10", "program": "dft", "energy_above_hull_meV_per_atom": 50, "band_gap_eV": 3.57, "magnetic_order": "ferromagnetic", "kind_of_order_is_decided_in_this_method": false}, "notes_on_the_results": {"notes": ["With 2% less and more volume (steps of 0.02 in ln V), and the shape and atoms relaxed, in the same magnetic order, the pressure changes by +0.64 and −0.59 GPa, which is a bulk modulus of 30.6 GPa. Each 1% of volume changes a by 0.33%, b by 0.32% and c by 0.37%, and the angles too.", "The r²SCAN+rVV10 gap changes by −17 meV when squeezed and by +17 meV when stretched, so dE/d ln V is 0.84 eV and dE/dP is −27.6 meV per GPa.", "The least direct gap changes by −18 meV when squeezed and by +16 meV when stretched, so its dE/d ln V is 0.85 eV and its dE/dP is −27.9 meV per GPa.", "The integral of the spin density's size, which is 0.23 μB per atom, changes by 0.00% when squeezed and by 0.00% when stretched, so d ln m/d ln V is 0.00. The net moment doesn't change.", "A slope of under 1 eV in the volume is within the method's error, so even its sign is unsure.", "The remaining notes are on the crystal's structure and ground state.", "The magnetic order is undecided, since the lowest states are too close to rank with confidence."]}, "run_times": {"this_property": ["r²SCAN+rVV10 relaxation in a fixed cell, 11 runs (62 atoms, 60 k-points, spin-polarised): from 2.7 min (4 steps) to 9.2 min (6 steps) on 16 vCPUs, summing to 65 min.", "r²SCAN+rVV10 single point with band energies, 3 runs (62 atoms, 60 k-points, bands at 66 k-points, spin-polarised): 1.7 to 3.3 min each on 16 vCPUs (Intel Xeon), summing to 6.9 min.", "Together these used 19 vCPU-hours."]}}